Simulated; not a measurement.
{"formula": "Sr2Ru2Si2C", "space_group": "C2/m", "property": "plasma frequency and Fermi velocity", "method": {"name": "r²SCAN", "program": "The DFT code and BoltzTraP2 26.3.1", "known_error": "In our tests on 28 metals, its plasma frequencies missed the measured ones by 13% in the median and were mostly too high, most of all in the magnets Fe and FeSn, at 1.7 and 2.6 times the measured."}, "notes": ["BoltzTraP2 interpolated the bands from 457 irreducible k-points. The sums over the Fermi surface are at 300 K, without spin–orbit coupling. The plasma frequency is Drude's, unscreened. All electrons are taken to have one mean free path λ, which isn't calculated. Correlations that make electrons heavier are left out."], "values": {"plasma_frequency_eV": 3.45, "rms_fermi_velocity_1e5_m_per_s": 5.68, "resistivity_times_mean_free_path_1e-16_ohm_m2": 24.2, "lowest_plasma_frequency_eV": 2.21, "highest_plasma_frequency_eV": 4.37, "resistivity_times_mean_free_path_along_best_axis_1e-16_ohm_m2": 15.6, "resistivity_times_mean_free_path_along_worst_axis_1e-16_ohm_m2": 53.9}, "structure": {"cell": {"a": 11.359, "b": 4.159, "c": 7.406, "beta": 127.16}, "sites": [["Sr", "4i", 0.4383, 0, 0.6906], ["Ru", "4i", 0.191, 0, 0.0813], ["Si", "4i", 0.1895, 0, 0.7581], ["C", "2a", 0, 0, 0]], "relaxed_in": "r²SCAN", "starting_structure": "a calculated one from the Alexandria database"}, "ground_state": {"method": "r²SCAN", "program": "dft", "energy_above_hull_meV_per_atom": 35, "magnetic_order": "none"}, "notes_on_the_results": {"notes": ["The plasma frequency is 4.37 eV along b, 3.43 at 10° from the normal to the bc plane and 2.21 at 10° from c, with a root mean square of 3.45. On their own k-mesh, these sums have 0.28 states per eV and atom at the Fermi level.", "The resistivity times λ is 15.6 × 10⁻¹⁶ Ω m² along b, 24.0 at 9° from the normal to the bc plane and 53.9 at 9° from c, with a harmonic mean of 24.2."]}, "run_times": {"this_property": ["r²SCAN single point with band energies, 3 runs (7 atoms, 360 k-points): from 7 s (bands at 148 k-points) to 13 s (bands at 320 k-points) on 16 vCPUs (AMD EPYC), summing to 30 s.", "BoltzTraP2, band interpolation and Boltzmann transport, 2 runs (7 atoms, 4 bands): 3 s (148 irreducible k-points) and 4 s (457 irreducible k-points) on 4 vCPUs (AMD EPYC).", "Together these used 8.5 vCPU-minutes."]}}